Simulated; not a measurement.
{"formula": "InGaO3", "space_group": "P6_3/mmc", "property": "an insulator's gap by self-consistent GW, with excitons in the screening", "method": {"name": "QSGW with the vertex, starting from the crystal as relaxed in r²SCAN", "program": "VASP 6.6.1; our DFT code", "as_run": ["QSGW with the vertex, by VASP on top of our DFT code's G₀W₀, on the structure that r²SCAN relaxed in our DFT code, without spin–orbit coupling or phonons. Starting from HSE06, the levels and orbitals are iterated in both G and the screening, first plainly and then with the attraction between electrons and holes in the screening."], "by_quantity": ["band gap, least direct gap: QSGW with the vertex"], "in_general": "Quasiparticle self-consistent GW, with a vertex that adds the attraction between electrons and holes to its screening, and so removes most of plain QSGW's excess. A like method missed measured gaps by 0.3 eV on average over 101 crystals (Großmann and colleagues, 2025). Spin–orbit coupling and phonons, which both narrow gaps, are left out. Our DFT code calculates the first step and VASP the further cycles. Our own scripts extrapolate the first step in plane waves and k-points, add the cycles' change, corrected for their coarse mesh, and interpolate onto denser bands.", "caveats": ["The vertex's step is from 16 k-points, with 44 filled bands and 14 empty ones. The numerical error is about ±0.28 eV, its largest part from the vertex's bands and cycles."]}, "notes": ["QSGW with the vertex, by VASP on top of our DFT code's G₀W₀, on the structure that r²SCAN relaxed in our DFT code, without spin–orbit coupling or phonons. Starting from HSE06, the levels and orbitals are iterated in both G and the screening, first plainly and then with the attraction between electrons and holes in the screening.", "The attraction between electrons and holes makes the electrons screen more strongly, and that is what narrows the gap."], "values": {"band_gap_by_QSGW_with_the_vertex_in_eV": 4.67, "least_direct_gap_by_QSGW_with_the_vertex_in_eV": 4.95}, "structure": {"cell": {"a": 3.321, "c": 12.045}, "sites": [["In", "2a", 0, 0, 0], ["Ga", "2c", "1/3", "2/3", 0.25], ["O", "2b", 0, 0, 0.25], ["O", "4f", "1/3", "2/3", 0.0875]], "relaxed_in": "r²SCAN", "starting_structure": "a measured one from the Crystallography Open Database"}, "notes_on_the_results": {"notes": ["Band gap by QSGW with the vertex: 4.67 eV, indirect, from a point near k = (0.25, 0, 0) to Γ. The least direct gap is 4.95 eV, at Γ. Here k is in the reciprocal axes of the conventional cell.", "Between the two edge states HSE06 gives a gap of 3.28 eV, one step of GW from it gives 4.21, QSGW gives 5.05 and QSGW with the vertex gives 4.67.", "Spin–orbit coupling changes r²SCAN's gap by under 0.02 eV, which isn't included."], "on_the_method": {"uncertainty_of_the_calculation": {"band gap": "0.28 eV"}}}, "run_times": {"this_calculation": ["Our DFT code, G₀W₀@HSE06 quasiparticle energies with their ground state, 2 runs (10 atoms, 305 bands, 100 eV screening cutoff): 53 s (50 k-points) and 79 s (72 k-points) on 4 vCPUs (Intel Xeon).", "Our DFT code, G₀W₀@r²SCAN quasiparticle energies with their ground state, 4 runs (10 atoms, 12 k-points): from 9 s (305 bands, 100 eV screening cutoff) to 65 s (1,155 bands, 260 eV screening cutoff) on 4 vCPUs (Intel Xeon), summing to 2.0 min.", "Our DFT code, r²SCAN single point with band energies, 3 runs (10 atoms, 98 k-points): from 3 s (bands at 1 k-point) to 6 s (bands at 18 k-points) on 4 vCPUs, summing to 13 s.", "Our DFT code, r²SCAN+SOC single point with band energies (10 atoms, 98 k-points, with a search for the band edges over many further k-points): 9 s on 4 vCPUs (Intel Xeon 6975P-C)."]}}